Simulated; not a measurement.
{"formula": "LaRh2SbAs", "space_group": "P4/nmm", "property": "magnetic ground state among collinear orders", "method": {"name": "r²SCAN", "program": "dft", "known_error": "On metals with no moment on V to Ni or in an f shell in our tests, it told rightly whether a magnet has a net moment or is an antiferromagnet in 4 of 7, gave moments to 7 of 18 that have no magnetic order, and made weak magnets' moments several times too large. Its competing phases and elements may have used any of our builds. Put on one zero, their energies agreed within 0.13 meV per atom in nine of ten, but about one magnetic run in fifty ended in another state."}, "notes": ["The moments are spins alone, and a site's is that within a sphere whose radius is about 0.4 of its atom's shortest bond.", "A label such as Rh1 counts that element's sites, in the structure's order.", "The values with spin–orbit coupling rest on a further run, with no atom moved and the spins started along c. All the others leave it out.", "The magnetic orders were compared without spin–orbit coupling, which is strong on Rh, and can change which is lowest."], "caution": "Some of these results are doubtful; see the notes after them.", "values": {"magnetic_order": "antiferromagnetic", "kind_of_order_is_decided_in_this_method": false, "net_moment_μB_per_formula_unit": 0.0, "site_moments_μB": {"Rh1": [0.3, -0.3]}, "with_spin_orbit": {"sizes_of_spin_moments_μB": {"Rh": {"from": 0.01, "to": 0.25}}}, "without_it_on_the_same_k_points": {"sizes_of_spin_moments_μB": {"Rh": {"from": 0.01, "to": 0.26}}}, "list_of_orders": [{"order": "parallel spins", "energy_meV_per_magnetic_atom": 0}, {"order": "the ground state's order (spins opposed in all of the Rh1–Rh1 pairs at 10.13 Å)", "energy_meV_per_magnetic_atom": 0.2}, {"order": "no moments", "energy_meV_per_magnetic_atom": 3.9}]}, "structure": {"origin_choice": 2, "cell": {"a": 4.473, "c": 10.131}, "sites": [["La", "2c", 0.25, 0.25, 0.2679], ["Rh", "2a", 0.75, 0.25, 0], ["Rh", "2c", 0.25, 0.25, 0.6019], ["Sb", "2c", 0.25, 0.25, 0.8613], ["As", "2b", 0.75, 0.25, 0.5]], "relaxed_in": "r²SCAN", "starting_structure": "a calculated one from the Open Quantum Materials Database"}, "ground_state": {"method": "r²SCAN", "program": "dft", "energy_above_hull_meV_per_atom": 0}, "notes_on_the_results": {"notes": ["By their coarse meshes of k-points, the list's energies can be several meV off.", "The magnetic order is undecided, since the lowest states are too close to rank with confidence. The values are for one of them. Spins are parallel out to 10.00 Å, and opposed in all of the Rh1–Rh1 pairs at 10.13 Å and in all at 10.61 Å. The spins form alternating (001) layers, 10.1 Å apart. DFT often gives a metal weak moments that the real one lacks, so this one's may not be real.", "This is the lowest state found from nine collinear starts. The list's distances and energies, per magnetic atom, are from rougher runs with fewer k-points, on the structure relaxed from parallel spins. With the full k-points, and relaxed only where that promised a gain, this state lies 1.7 meV per magnetic atom below parallel spins. Relaxing this order promised next to no gain, so its structure is the one to which the parallel start relaxed. The atoms that count as magnetic here are half of the Rh."]}}